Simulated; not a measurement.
{"formula": "AuRhTe4", "space_group": "C2/m", "property": "Bader charges", "method": {"name": "r²SCAN+rVV10, with Bader's analysis of the density", "program": "our DFT code", "known_error": "In our tests on over 100 crystals, our DFT code's and VASP's mean charges of an element differed by 0.01 e in the median, and by about 0.3 e at most, in perchlorates, where our DFT code's match a calculation with all the electrons."}, "notes": ["Sites are numbered by element in the order of the structure's list, and are given only where an element's atoms differ by 0.05 e or more.", "A Bader charge is not an oxidation state: in a salt it's usually smaller, and in an alloy it also counts how the atoms share the space.", "Our own script averages the atoms' charges, and gives any maximum of the density on a bond between two like atoms of a non-metal or metalloid to those atoms.", "Electrons between the atoms, as in an electride, count as an atom's unless the density has a maximum there.", "The values leave out spin–orbit coupling."], "caution": "The crystal's structure or ground state is in some doubt; see the notes after the results.", "structure": {"cell": {"a": 12.691, "b": 4.029, "c": 7.208, "beta": 124.33}, "sites": [["Au", "2a", 0, 0, 0], ["Rh", "2d", 0, 0.5, 0.5], ["Te", "4i", 0.1216, 0, 0.7912], ["Te", "4i", 0.3533, 0, 0.6496]], "relaxed_in": "r²SCAN+rVV10", "starting_structure": "a calculated one from the Alexandria database"}, "values": {"mean_charges_e": {"Au": -0.3, "Rh": -0.18, "Te": 0.12}, "charges_of_unlike_sites_e": {"Te1": 0.09, "Te2": 0.15}, "mean_basin_volumes_Å3": {"Au": 23.2, "Rh": 18.0, "Te": 27.8}}, "ground_state": {"method": "r²SCAN+rVV10", "program": "our DFT code", "energy_above_hull_meV_per_atom": 24, "magnetic_order": "none"}, "notes_on_the_results": {"notes": ["The remaining notes are on the crystal's structure and ground state.", "The crystal lies 24 meV per atom above another structure of this formula, one built by analogy with a form of AuIrTe₄, in space group P2/m."]}, "run_times": {"this_property": ["Our DFT code, r²SCAN+rVV10 single point with Bader charges (6 atoms, 576 k-points): 12 s on 16 vCPUs (AMD EPYC)."]}}